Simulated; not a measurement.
{"material": "amorphous In₇₁Ga₁₆Si₁₃ oxide", "family": "amorphous oxide semiconductors", "design": {"base": "In", "second": "Ga", "second_percent": 16, "third": "Si", "third_percent": 13, "fourth": null, "fourth_percent": 0}, "nominal_atomic_percent": {"Ga": 6.24, "In": 27.68, "O": 61.01, "Si": 5.07}, "method": "One cell of this glass, which learned potentials quenched from the melt and DFT then relaxed. One cell's values scatter about the glass's. Springs kept the hot anions from pairing. So fast a quench leaves more disorder than a real glass has, and the composition may really crystallise or unmix. VASP then calculated the cells in r²SCAN+rVV10 at one k-point, without spin. A cell counts as relaxed if no force is over 0.15 eV/Å. A learned potential proposes how the ions follow a strain or a field, and directions in which it slides are pinned. That can leave one cell's modulus a fifth too high. The moduli are Voigt's averages, an upper bound. Neighbours are counted within 1.32 times the cation's usual distance to its three nearest anions, and their means are over the cations. The mean bond length averages each kind of bond's median. The formation energy is from the elements' crystals and molecules, whose runs had their own cutoff and k-meshes, with no correction. The electrons' responses are plain r²SCAN's. ε∞ is from our DFT code, by perturbation theory on a 3×3×3 mesh, with the cells as VASP had relaxed them. The ions' part of κ is VASP's, with Born charges from a finite field at one k-point. The spectrum is VASP's, of independent electrons on a 3×3×3 mesh, with the empty bands raised by HSE06's shift. Tauc's line is fitted where α is 30,000 to 200,000 per cm, and no gap is given where it ends well below the cells' lowest transitions. The index is at 633 nm, from our DFT code's ε∞, with that spectrum's dispersion.", "check_against_measurements": {"summary": "Against measurements on dense films and bulk glasses of oxides and oxynitrides, this method's mean error, and its root-mean-square error in a change, were: density 1% low and 5% (45 cases); Young's modulus 18% low and 21% (29 cases); index 1% high and 3% (34 cases); dielectric constant κ 3% low and 37% (76 cases); Tauc gap 13% low and 23% (31 cases, and 1 with no value). Over amorphous materials of all sorts, they were 1% high and 2% for 50 bond lengths, and 1% high and 13% for 53 coordination numbers. No formation energy or thermal conductivity was compared. Those cases had ε∞ from VASP's finite field at one k-point, so the index and κ with our DFT code's ε∞ haven't been compared with measurements.", "properties": {"density": {"bar": "met", "least_change_taken_as_resolved": "12%"}, "Young's modulus": {"bar": "missed, with an error in a change of 21% (23% among films), against a bar of 11% and 64% for predicting no change", "least_change_taken_as_resolved": "26%"}, "refractive index": {"bar": "missed, with an error in a change of 4.1% among films, against a bar of 3.5% and 19% for predicting no change", "least_change_taken_as_resolved": "7%"}, "dielectric constant κ": {"bar": "missed, with an error in a change of 37% (45% among films), against a bar of 15% and 90% for predicting no change", "least_change_taken_as_resolved": "57%"}, "mean bond length": {"bar": "missed, with an error in a change of 2.7% among films, against a bar of 2% and 22% for predicting no change", "least_change_taken_as_resolved": "4%"}, "mean coordination number": {"bar": "missed, with an error in a change of 13% (15% among films), against a bar of 10% and 69% for predicting no change", "least_change_taken_as_resolved": "17%"}}}, "atoms_in_the_cell": {"Ga": 7, "In": 27, "O": 61, "Si": 5}, "density_g_per_cm3": 6.053, "mean_coordination": 5.308, "mean_bond_length_angstrom": 2.054, "formation_energy_ev_per_atom": -2.004, "static_dielectric_constant": 14.808, "refractive_index": 2.029, "electronic_dielectric_constant": 3.946, "hse06_gap_between_levels_at_gamma_ev": 2.852, "failures": ["It gave no elastic constants. They came out unstable, which this method's noise can cause."], "structure_from_the_learned_potential": {"cubic_cell_side_angstrom": 10.917, "positions_angstrom": {"Ga": [[3.559, 7.819, 1.397], [3.511, 8.648, 9.079], [1.199, 8.503, 0.261], [4.677, 2.563, 3.287], [9.515, 3.186, 5.893], [8.373, 8.899, 4.773], [9.944, 6.476, 6.157]], "In": [[9.435, 6.413, 1.96], [8.895, 10.821, 7.751], [2.764, 0.319, 4.223], [5.611, 10.505, 2.99], [2.859, 5.715, 9.132], [10.76, 10.779, 4.704], [2.275, 3.71, 0.667], [7.514, 4.775, 8.084], [6.501, 7.567, 2.03], [1.673, 0.138, 7.945], [4.344, 2.549, 8.711], [0.426, 3.189, 8.797], [4.635, 5.369, 6.487], [0.787, 7.817, 3.496], [0.052, 1.692, 1.839], [3.09, 0.296, 0.484], [7.291, 5.414, 4.782], [6.352, 10.699, 10.281], [8.826, 7.575, 9.916], [7.739, 2.185, 3.025], [5.507, 4.433, 0.778], [3.591, 5.484, 3.564], [8.798, 9.979, 1.917], [6.559, 2.059, 6.078], [2.455, 8.036, 6.076], [2.094, 2.98, 6.038], [6.31, 7.905, 8.083]], "O": [[9.948, 7.199, 7.894], [7.006, 0.045, 1.345], [8.277, 8.084, 0.976], [4.232, 7.025, 8.21], [7.154, 9.109, 3.432], [3.505, 9.64, 7.214], [4.982, 8.942, 1.715], [10.507, 1.238, 9.062], [1.038, 0.591, 3.18], [10.808, 8.375, 9.889], [5.175, 0.794, 7.07], [6.147, 1.327, 4.13], [0.591, 7.13, 5.543], [10.441, 3.126, 4.259], [5.253, 9.089, 9.584], [1.342, 0.847, 5.958], [8.544, 1.826, 6.806], [8.014, 0.914, 9.578], [4.912, 6.298, 1.527], [7.241, 6.47, 9.284], [0.625, 3.761, 2.048], [6.523, 6.111, 6.694], [1.841, 4.452, 4.397], [3.589, 2.214, 4.796], [2.315, 10.011, 9.664], [10.574, 5.723, 3.531], [2.501, 6.933, 2.62], [3.136, 4.367, 7.424], [2.333, 2.066, 8.262], [7.129, 3.954, 10.456], [1.276, 4.645, 9.985], [4.46, 10.179, 4.852], [5.24, 4.549, 4.55], [9.986, 0.106, 0.477], [8.524, 7.179, 5.209], [9.317, 5.405, 0.203], [9.882, 9.104, 3.548], [1.672, 9.372, 4.652], [7.812, 3.35, 4.787], [9.254, 3.925, 9.003], [0.028, 9.724, 7.618], [7.967, 9.263, 8.895], [3.8, 6.802, 5.229], [0.236, 3.459, 6.807], [4.694, 1.115, 10.231], [6.152, 3.061, 2.157], [7.562, 5.926, 2.763], [9.39, 2.609, 0.29], [4.014, 4.144, 10.212], [1.613, 1.772, 0.37], [3.711, 3.853, 2.158], [3.989, 0.867, 2.415], [1.719, 7.685, 8.08], [0.092, 7.721, 1.516], [8.986, 10.303, 5.742], [6.189, 9.283, 6.558], [9.298, 0.92, 2.992], [8.95, 4.928, 6.402], [2.342, 9.43, 1.366], [2.773, 7.445, 10.577], [5.894, 3.481, 7.544]], "Si": [[4.889, 10.222, 6.431], [9.437, 1.167, 10.303], [0.435, 4.288, 3.597], [0.208, 8.251, 8.282], [8.735, 4.027, 10.538]]}}, "structure_relaxed_by_dft": {"cubic_cell_side_angstrom": 10.887, "positions_angstrom": {"Ga": [[3.551, 7.811, 1.389], [3.511, 8.645, 9.062], [1.19, 8.5, 0.251], [4.66, 2.562, 3.271], [9.491, 3.156, 5.873], [8.335, 8.876, 4.768], [9.937, 6.43, 6.118]], "In": [[9.41, 6.394, 1.971], [8.837, 10.769, 7.72], [2.75, 0.328, 4.226], [5.585, 10.466, 2.996], [2.831, 5.724, 9.087], [10.717, 10.78, 4.675], [2.261, 3.745, 0.662], [7.501, 4.759, 8.06], [6.488, 7.548, 1.996], [1.624, 0.145, 7.935], [4.33, 2.536, 8.687], [0.433, 3.185, 8.782], [4.638, 5.354, 6.479], [0.797, 7.814, 3.49], [0.049, 1.721, 1.852], [3.043, 0.31, 0.507], [7.286, 5.389, 4.759], [6.305, 10.69, 10.324], [8.815, 7.508, 9.888], [7.705, 2.14, 2.966], [5.492, 4.428, 0.759], [3.606, 5.478, 3.553], [8.797, 9.941, 1.911], [6.529, 2.082, 6.038], [2.472, 8.021, 6.061], [2.079, 2.993, 6.017], [6.309, 7.877, 8.069]], "O": [[9.934, 7.121, 7.874], [7.016, 0.108, 1.39], [8.258, 8.07, 0.961], [4.236, 7.019, 8.18], [7.119, 9.065, 3.413], [3.497, 9.625, 7.214], [4.989, 8.956, 1.643], [10.485, 1.218, 9.024], [1.054, 0.575, 3.137], [10.771, 8.348, 9.852], [5.17, 0.807, 7.067], [6.135, 1.314, 4.113], [0.627, 7.091, 5.525], [10.469, 3.064, 4.253], [5.256, 9.096, 9.549], [1.304, 0.866, 5.945], [8.5, 1.831, 6.817], [7.995, 0.856, 9.575], [4.894, 6.29, 1.515], [7.199, 6.422, 9.295], [0.616, 3.793, 2.036], [6.521, 6.11, 6.677], [1.848, 4.459, 4.385], [3.586, 2.215, 4.799], [2.278, 9.988, 9.658], [10.49, 5.683, 3.577], [2.495, 6.915, 2.616], [3.1, 4.383, 7.394], [2.323, 2.065, 8.241], [7.105, 3.904, 10.421], [1.249, 4.674, 9.96], [4.443, 10.145, 4.851], [5.243, 4.515, 4.543], [9.999, 0.078, 0.481], [8.505, 7.154, 5.193], [9.287, 5.369, 0.222], [9.86, 9.072, 3.548], [1.672, 9.361, 4.655], [7.82, 3.322, 4.726], [9.242, 3.9, 8.983], [0.016, 9.671, 7.566], [7.98, 9.174, 8.827], [3.822, 6.793, 5.207], [0.234, 3.491, 6.795], [4.655, 1.12, 10.227], [6.132, 3.051, 2.126], [7.531, 5.902, 2.741], [9.363, 2.574, 0.298], [3.996, 4.152, 10.168], [1.59, 1.808, 0.359], [3.693, 3.854, 2.15], [3.97, 0.867, 2.414], [1.722, 7.644, 8.062], [0.094, 7.68, 1.511], [8.933, 10.313, 5.706], [6.189, 9.265, 6.541], [9.29, 0.904, 2.998], [8.913, 4.896, 6.375], [2.322, 9.41, 1.392], [2.767, 7.432, 10.543], [5.863, 3.489, 7.518]], "Si": [[4.882, 10.204, 6.429], [9.428, 1.128, 10.277], [0.437, 4.28, 3.599], [0.202, 8.203, 8.246], [8.711, 3.992, 10.514]]}}, "run_times": ["r²SCAN response to a field in our DFT code, 4 runs (100 atoms): 26 to 35 s each on one H100."]}